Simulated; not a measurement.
{"formula": "InGa2Te3", "space_group": "C2/m", "property": "point defect", "of": {"defect": "As on Te's site", "site": ["Te", "4i", 0.1604, 0, 0.6903]}, "method": {"name": "r²SCAN+rVV10 supercell at one k-point, searched from several starting structures in PBEsol, corrected for its size, and set against HSE06's band edges", "program": "VASP 6.6.1, with our DFT code for the band edges and the permittivity, and pydefect 0.10.1 for the correction", "known_error": "Twenty-four acceptors' levels were 0.26 eV from measured ones on average, and mostly too deep; formation energies were 0.5 eV off for Schottky and Frenkel pairs, nearly all in halides, and a like calculation of neutral oxygen vacancies was 0.8 eV off."}, "notes": ["The remaining notes are on the crystal's structure and ground state.", "The gap in r²SCAN+rVV10 is typically 20 to 30% too narrow, by our tests."], "caution": "Some of these results are doubtful; see the notes after them.", "values": {"host_band_gap_eV": 1.61, "stable_charges": [0, -1], "transition_levels": [{"charges": "0/-1", "above_valence_band_eV": 0.09, "below_conduction_band_eV": 1.53, "kind": "probably a shallow acceptor"}], "formation_energy_with_fermi_level_at_valence_band_top_eV": {"0": 1.18, "-1": 1.27}, "formation_energy_with_fermi_level_in_mid_gap_eV": 0.46, "growth_for_these_energies": {"favours_the_defect": "most", "chemical_potentials_from_elements_at_0_K_eV": {"As": -0.4, "Te": -0.35}, "in_equilibrium_with": ["the phases into which the crystal would decompose, in its place", "solid GaTe from the Materials Project", "solid GaAs from the Materials Project"]}, "unpaired_electrons": {"0": 1, "-1": 0}}, "structure": {"cell": {"a": 17.896, "b": 4.152, "c": 10.808, "beta": 105.94}, "sites": [["In", "4i", 0.1398, 0, 0.4216], ["Ga", "4i", 0.243, 0, 0.2928], ["Ga", "4i", 0.4387, 0, 0.9159], ["Te", "4i", 0.1509, 0, 0.0534], ["Te", "4i", 0.1604, 0, 0.6903], ["Te", "4i", 0.4665, 0, 0.6842]], "relaxed_in": "r²SCAN+rVV10", "starting_structure": "a calculated one, made by putting other elements into a structure from the Materials Project or the Crystallography Open Database and relaxing it with the learned potential PET-OMat"}, "ground_state": {"method": "r²SCAN+rVV10", "program": "our DFT code", "energy_above_hull_meV_per_atom": 18, "magnetic_order": "none"}, "notes_on_the_results": {"notes": ["Charges from +1 to −1 were calculated, in a supercell of 48 atoms whose images lie 10.9 Å apart. There, at one mean-value k-point, away from Γ, VASP relaxed eleven defect structures with PBEsol, and then, with r²SCAN+rVV10, the best at each charge that the defect held. A relaxation stops, often at its first step in the second functional, once it is predicted to gain under 4 meV more in the first or 8 meV in the second, and that gain is counted. One that runs out of steps may have up to 50 meV left. The size correction (after Kumagai and Oba) uses a static permittivity of 8.2 to 12.7 by axis. Of three sites it is on the one that is lowest at a charge of −1, by 0.13 and 0.20 eV in PBEsol. Its other charges were started only there, and on another site its levels may differ.", "Aligned by the mean electrostatic potential, HSE06's valence-band top lies 0.16 eV below r²SCAN+rVV10's, and its conduction-band bottom 0.22 eV above r²SCAN+rVV10's, whose gap is 1.23 eV with the supercell's settings. These values leave out spin–orbit coupling, which narrows the ground state's gap by 0.06 eV. Unless it is said below, a deep level stays put while those edges move, so its depth changes by that edge's shift.", "At a charge of 0 the hole has a wide orbital made of the band's own states, so that hole's energy is counted from the valence-band top, and moves with it from r²SCAN to HSE06.", "At a charge of −1, it has 2 Ga at 2.46 Å and 1 In at 2.63 Å, where Te had 2 Ga at 2.68 Å and 1 In at 2.83 Å. At a charge of 0, with one unpaired electron, it has 2 Ga at 2.46 Å and 1 In at 2.63 Å, where Te had 2 Ga at 2.68 Å and 1 In at 2.83 Å.", "These energies put the crystal 18 meV per atom above its competing phases of other formulas, which is within the functional's error, so it is taken as level with them, which narrows the chemical potentials' range or fixes them.", "With the Fermi level at the valence-band top, the formation energy is 1.36 eV at a charge of +1. By these runs that charge is never stable, and in a larger cell the defect may not keep it.", "With the Fermi level less than 0.35 eV below the conduction-band bottom its energy is below zero, so it would form until it had pushed the Fermi level back.", "The level (0/−1) is probably shallow, since nearly all of its depth is the correction for the cell's size. Only the nearest neighbours are listed, so longer bonds may be left out."]}, "run_times": {"this_property": ["Our DFT code, r²SCAN single point, 2 runs (12 atoms): 10 s (24 k-points) and 35 s (120 k-points) on 4 vCPUs (Intel Xeon).", "Our DFT code, r²SCAN single point with band energies, 4 runs (12 atoms, 24 k-points): from 15 s (bands at 12 k-points) to 30 s (bands at 41 k-points) on 4 vCPUs (Intel Xeon), summing to 86 s.", "Our DFT code, HSE06 single point with band energies (12 atoms, 60 k-points, bands at 6 k-points): 4.6 min on 32 vCPUs (Intel Xeon).", "Our DFT code, r²SCAN single point with band energies (12 atoms, 60 k-points, bands at 4 k-points): 15 s on 4 vCPUs (Intel Xeon 6975P-C).", "Our DFT code, r²SCAN DFPT Γ-point phonons, permittivity and Born charges with their ground state (12 atoms, 60 k-points, further k-points of its own for the field's response): 2.4 min on 16 vCPUs (AMD EPYC).", "pydefect, finite-size charge corrections, 10 runs: 2 s each on 4 vCPUs (Intel Xeon), summing to 20 s.", "Its runs, timed or not, include those on the perfect crystal, and any on an element, but not those behind its hull of competing phases."]}}